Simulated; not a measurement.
{"formula": "ZnMoO4", "space_group": "C2/c", "property": "electric field gradients and quadrupole couplings", "method": {"name": "r²SCAN+rVV10", "program": "dft", "known_error": "In our tests on 74 crystals, 83 quadrupole couplings of various elements lay typically 10% from the measured ones, and within 25% four times in five, though small ones can be far off."}, "notes": ["The gradients are for atoms at rest. Vzz is the tensor's principal value of largest size. A coupling is the size of eQVzz/h, for the isotope's tabulated quadrupole moment Q (Stone, IAEA, INDC(NDS)-0833, 2021). A site's number counts its element's sites in the structure's order.", "The remaining notes are on the crystal's structure and ground state.", "The gap in r²SCAN+rVV10 is typically 20 to 30% too narrow, by our tests."], "caution": "The crystal's structure or ground state is in some doubt; see the notes after the results.", "values": {"sites": {"Zn": {"Vzz_1e21_V_per_m2": 6.09, "asymmetry": 0.29, "Vzz_axis": "along b", "isotope": "67Zn", "quadrupole_coupling_size_MHz": 18.0, "highest_NQR_line_MHz": 5.3}, "Mo": {"Vzz_1e21_V_per_m2": 12.4, "asymmetry": 0.69, "isotope": "95Mo", "quadrupole_coupling_size_MHz": 6.58, "highest_NQR_line_MHz": 1.83}, "O1": {"Vzz_1e21_V_per_m2": 5.14, "asymmetry": 0.8, "isotope": "17O", "quadrupole_coupling_size_MHz": 3.18, "highest_NQR_line_MHz": 0.87}, "O2": {"Vzz_1e21_V_per_m2": 1.84, "asymmetry": 0.53, "isotope": "17O", "quadrupole_coupling_size_MHz": 1.14, "highest_NQR_line_MHz": 0.326}}}, "structure": {"cell": {"a": 6.372, "b": 12.316, "c": 4.742, "beta": 131.13}, "sites": [["Zn", "4e", 0, 0.1084, 0.25], ["Mo", "4e", 0, 0.5959, 0.25], ["O", "8f", 0.2309, 0.4558, 0.2437], ["O", "8f", 0.2248, 0.3205, 0.7548]], "relaxed_in": "r²SCAN+rVV10", "starting_structure": "a calculated one from the Alexandria database"}, "ground_state": {"method": "r²SCAN+rVV10", "program": "dft", "energy_above_hull_meV_per_atom": 49, "magnetic_order": "none"}, "notes_on_the_results": {"notes": ["The remaining notes are on the crystal's structure and ground state.", "The crystal lies 49 meV per atom above another structure of this formula, one from the Materials Project in space group P2/c.", "Another structure of this formula, a measured one (COD 1528282) in space group P-1, lies 12 meV per atom below the crystal."]}, "run_times": {"this_property": ["r²SCAN+rVV10 single point with electric field gradients (12 atoms, 252 k-points): 9 s on 16 vCPUs (AMD EPYC)."]}}